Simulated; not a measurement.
{"formula": "CoInSn3", "space_group": "C2/m", "property": "optical response and colour of a metal", "method": {"name": "r²SCAN", "program": "dft", "known_error": "In our tests on 21 metals, its reflectance near 633 nm missed the measured one by 4 percentage points in the median, but by 19 to 28 in copper, TiN and AuAl₂, and in an earlier test by 38 in VN."}, "notes": ["The spectrum is that of independent particles, without local fields or spin–orbit coupling. The free electrons' damping isn't calculated, but taken as 0.1 eV. The transitions between bands are smeared by 0.1 eV, and their lifetimes, which would smooth peaks and dips, are left out.", "A reflectance is a flat surface's at normal incidence, and the colour is that of its mirror reflection in daylight. They and ε are means over polarisations. The film is free-standing and has that mean ε, and the sunlight is AM1.5G. The sphere is far smaller than the wavelength, and a value for a range is a mean over photon energy.", "The lowest plasmon is taken as the first energy at which ε₁ rises through zero with an ε₂ under 2, or under 5 if that zero is sharp. The strongest peak of energy loss can lie far higher. Over 8 eV ε₁ often grazes zero, so the plasmon can be many eV wide, and another zero could have counted. Its energy hasn't been tested against measurement.", "The remaining notes are on the crystal's structure and ground state.", "r²SCAN puts the magnetic metals Cr, Fe and Co too low in energy beside many of their compounds, so one that has been made can seem unstable, most of all where that element is among its competing phases. r²SCAN puts grey tin, the reference for Sn, about 0.1 eV per atom too far below white tin, the metal (against the real difference in Mehl et al., arXiv:2010.07168). So a metal's formation energy can be about 0.1 eV too high for each Sn atom, as our fit to measured intermetallics also finds, with a wide scatter. That changes its energy above the hull only where elemental Sn is a competing phase."], "structure": {"cell": {"a": 10.523, "b": 8.216, "c": 6.549, "beta": 128.05}, "sites": [["Co", "4i", 0.2416, 0, 0.3735], ["In", "4i", 0.448, 0, 0.2358], ["Sn", "4i", 0.061, 0, 0.8426], ["Sn", "8j", 0.2364, 0.3045, 0.2707]], "relaxed_in": "r²SCAN", "starting_structure": "a calculated one from the Alexandria database"}, "values": {"unscreened_plasma_energy_of_free_electrons_eV": 3.97, "least_unscreened_plasma_energy_over_polarisations_eV": 3.79, "polarisation_of_plasmon_and_onset": "none, as they are those of the mean ε", "lowest_plasmon_eV": 13.71, "interband_onset_eV": null, "reflectance_percent": {"450 nm": 68, "550 nm": 68, "633 nm": 67, "650 nm": 67}, "permittivity_at_633_nm": {"ε1": -2.7, "ε2": 45}, "interband_ε2": {"0.5 eV": 57, "0.75 eV": 46, "1 eV": 43, "1.25 eV": 42, "1.5 eV": 48, "2 eV": 44, "3 eV": 22, "5 eV": 5.4}, "plasmonic_quality_−ε1/ε2_at_633_nm": 0.06, "colour_CIELAB": {"L*": 86, "a*": 0, "b*": 0, "C*": 0}, "sunlight_absorbed_by_an_opaque_piece_percent": 34, "daylight_through_a_10_nm_film_percent": 10, "width_of_hyperbolic_range_eV": 0.0, "absorption_of_a_small_sphere_in_water_um2_per_um3": {"400 to 700 nm": 7.9, "700 to 1350 nm": 2.7}, "mean_interband_ε2_from_800_to_2500_nm": 46}, "ground_state": {"method": "r²SCAN", "program": "dft", "energy_above_hull_meV_per_atom": 130, "magnetic_order": "none"}, "notes_on_the_results": {"notes": ["The free electrons' plasma energy is 3.97 eV (4.1 along b, 4.0 along a and 3.8 perpendicular to the ab plane). The mean ε₁ first rises through zero at 0.70 eV, but with an ε₂ of 53 that is too damped to count as a plasmon. The lowest zero that is sharp, or has little loss, is the plasmon at 13.71 eV.", "The mean ε₂ of the transitions between bands is already over 1 at 0.3 eV, the lowest energy that is looked at, so no onset is given. A clear window, in which it stays under 1 just above the plasmon, is looked for only where the plasmon lies under 5 eV.", "At 633 nm, by axis, ε is −9.3 + 41i at 25° from a, −3.8 + 45i along b and 5.1 + 48i at 13° from c. Depending on the polarisation, the reflectance runs from 65 to 68%, a contrast of 3 points.", "The absorption of a small sphere of it in water has no strong, clear peak between 0.5 and 5 eV, but rises to 59 μm² per μm³ by 5 eV. The sphere's plasmon needs ε₁ near −3.5 and a small ε₂.", "From 1.60 eV to 2.08 eV, ε₁ is negative for one polarisation and positive for another, and that is the widest of several such stretches. But to count as hyperbolic it has to be larger in size than ε₂ in both, and no such range is 0.05 eV wide. Within that stretch it comes nearest at 1.88 eV, where ε is −7.3 + 44i at 21° from a and 8.1 + 48i at 17° from c."]}, "run_times": {"this_property": ["r²SCAN single point with independent-particle optics (10 atoms, 256 k-points, 128-point k-mesh for the optics, 146 bands, k·p interpolation between the k-points): 2.7 min on 4 vCPUs (AMD EPYC)."]}}